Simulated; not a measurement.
{"formula": "BeIn2S4", "space_group": "I-42m", "property": "refractive index and optical absorption", "method": {"name": "r²SCAN by independent particles, moved to HSE06's gap, without excitons, local fields, phonons or spin–orbit coupling", "program": "dft", "known_error": "In our tests on 54 crystals with direct gaps over 1.2 eV, it missed the refractive index measured below the gap by 3% on average, while Abbe numbers were about a quarter too high, and absorption near the edge was often only half the measured."}, "notes": ["The onsets share the error of HSE06's gap. In our tests on 150 semiconductors to which it gave 1 to 4 eV, HSE06 missed the measured gap by 0.3 eV on average, and was up to about 1 eV too narrow in ionic ones.", "The remaining notes are on the crystal's structure and ground state.", "The gap in r²SCAN is typically 20 to 30% too narrow, by our tests."], "structure": {"cell": {"a": 5.63, "c": 10.083}, "sites": [["Be", "2a", 0, 0, 0], ["In", "4d", 0, 0.5, 0.25], ["S", "8i", 0.2306, 0.2306, 0.1046]], "relaxed_in": "r²SCAN", "starting_structure": "a calculated one, made by putting other elements into a structure from the Materials Project or the Crystallography Open Database and relaxing it with the learned potential PET-OMat"}, "values": {"refractive_index_at_long_wavelengths": 2.33, "electronic_permittivity": 5.42, "refractive_index_at_589_nm": 2.46, "refractive_index_at_589_nm_by_polarisation": {"across c": 2.45, "along c": 2.48}, "birefringence_at_long_wavelengths": 0.027, "birefringence_at_589_nm": 0.036, "abbe_number": 12, "onset_of_direct_absorption_at_1_per_μm_eV": 2.8, "onset_above_band_gap_eV": 0.05, "onset_of_direct_absorption_at_10_per_μm_eV": 3.71, "direct_absorption_at_589_nm_per_μm": 0, "efficiency_of_an_ideal_solar_cell_0.5_μm_thick_by_direct_absorption_percent": 6.9}, "ground_state": {"method": "r²SCAN", "program": "dft", "energy_above_hull_meV_per_atom": 19, "magnetic_order": "none"}, "notes_on_the_results": {"notes": ["Every transition is moved up by 0.56 eV, which makes the least direct gap 2.75 eV, as in HSE06. That is also its band gap.", "The transition across r²SCAN's least direct gap, at Γ, is allowed: its Kane energy 2|p|²/m is 4.42 eV, as a mean over polarisations (6.6 across c and 0.00 along c). That is summed over the 2 transitions within about 0.03 eV of the lowest.", "Some polarisation reaches 1 per μm at 2.78 eV, and at 2.94 eV all of them do, a spread of 0.16 eV. By axis, it is first reached at 2.78 eV across c and 2.94 eV along c.", "Up to 10 eV, the mean ε₂, smoothed by 0.1 eV, has peaks of 6.7 at 5.3 eV and 8.9 at 7.8 eV.", "Sunlight (AM1.5G) offers 3.5 mA/cm² above the band gap of 2.75 eV, of which a film 500 nm thick on a mirror, with no reflection at its front, absorbs 3.1. With only the radiative loss of a perfect absorber with that gap, a film's efficiency would be 6.9%."]}, "run_times": {"this_property": ["HSE06 single point with band energies (7 atoms, 75 k-points, bands at 5 k-points): 8 s on 16 vCPUs (Intel Xeon 6975P-C).", "r²SCAN single point with independent-particle optics (7 atoms, 5×5×5 k-mesh, 57 bands, k·p interpolation between the k-points): 32 s on 4 vCPUs (Intel Xeon).", "r²SCAN single point with independent-particle optics (7 atoms, 5×5×5 k-mesh, 1 k-point for the optics, 13 empty bands): 16 s on 4 vCPUs (Intel Xeon).", "Together these used 5.3 vCPU-minutes."]}}